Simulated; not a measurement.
{"layers_of": "C2H4", "formula": "C2H4", "series": "Only the coverage changes.", "face": "MnP-type RhSi(011)", "about": "Part of a network of reactions for the thermal atomic layer deposition of RhSi on itself. The slab was cut from the crystal at rev-vdW-DF2's lattice (a = 5.570, b = 3.107, c = 6.393 Å), and is 7.0 Å thick, with its lowest 50% of atoms held and Si outermost. In rev-vdW-DF2 it had the lowest surface energy of 38 endings of 9 low-index faces that aren't polar, each in its smallest cell, at chemical potentials midway between those of the film's equilibria with its two neighbouring solids. In rev-vdW-DF2's tests of this slab with Cl, CO and an adatom, a finer k-mesh than the energies' moved an energy of adsorption by up to 0.02 eV (1.2%), and more held layers by 0.05 eV (3.8%), where the percentages are of those energies' mean size. The film is taken to be this form of the crystal, though it may grow in another, or be amorphous.", "method": "Plane-wave PAW DFT in our DFT code. rev-vdW-DF2 made the structures and vibrations, from starts that learned potentials proposed, and r²SCAN+rVV10, optB88-vdW and RPBE are single points on those structures. optB88-vdW is close kin to rev-vdW-DF2, so their agreement shows little. RPBE has no dispersion, so it binds large fragments too weakly, to the slab and to each other. A star marks what is adsorbed. Energies are electronic, with no zero-point energy unless they say so. PET-MAD ran with D3 dispersion. The slab is Rh48Si48, with its lowest 48 atoms held, in a cell of 1.58 nm² by 22.5 Å, with a dipole correction. Its k-mesh is 2×2 shifted for structures and 2×2 shifted for energies, which are extrapolated from a Gaussian smearing of 0.2 eV. Each energy had a search for lower electronic states. rev-vdW-DF2's also tested for a magnet, and the other methods have spin only where it found one. Each layer is the lowest that was found with every copy whole and touching the slab, and with no atom of the slab over about 1.8 Å from its site. It has to repeat with the cell, so an order that doesn't fit is missed. Copies may not come within bonding distance, of about 1.25 single bonds, except by metal, Si or B atoms, or as bare P. Nothing here tests a layer against breaking up, or against a compound of the film.", "known_errors": ["Against 9 binding energies of H, O and small molecules on Ru, Rh and Ir, derived from measurements, the mean absolute error was 0.33 eV (29% of the mean size) in rev-vdW-DF2, 0.49 (43%) in r²SCAN+rVV10, 0.33 (29%) in optB88-vdW and 0.29 (25%) in RPBE. In rev-vdW-DF2, all of them were too strong. RPBE's error is mostly that of NH₃ and two alkanes, which it binds too weakly or not at all. In rev-vdW-DF2, 7 differences between them of over 0.2 eV (0.61 on average) were 25% off, and 100% had the right sign. So rev-vdW-DF2 missed our pass mark (0.2 eV and 25%, with differences under 50% off and 85% right in sign). Trends between faces are barely tested. No measured case had a halogen, a precursor or a large ligand, or was on Mo or a compound.", "Against the 7 densest layers seen in vacuum on Ru and Rh, the mean absolute error was 0.10 of a layer (17% of the mean size) in rev-vdW-DF2, 0.14 (23%) in r²SCAN+rVV10, 0.10 (17%) in optB88-vdW and 0.08 (14%) in RPBE. Ours end where one more molecule binds by under 30 kT, partly at assumed temperatures, and Cl's and Br's were 56% and 31% too dense in rev-vdW-DF2, though slow sticking may limit the measured ones. Against 2 measured falls of binding with coverage on Ru, the mean absolute error was 0.18 eV (41% of the mean size) in rev-vdW-DF2, 0.15 (34%) in r²SCAN+rVV10, 0.18 (40%) in optB88-vdW and 0.07 (16%) in RPBE. So rev-vdW-DF2 met our pass mark (20% in the layers, and 0.2 eV and 50% in the falls). No measured case was of a large ligand, or on Mo or a compound.", "For 42 random fragments and faces, a search twice as long from another seed differed by 0.010 eV a copy on average over 216 counts (4% of their mean change with coverage), and 0.24 at worst, where no atom of the slab had moved by over 0.8 Å. Where one had, it was 0.037 eV a copy on average over 69 counts (11% of their mean change with coverage), and 0.23 at worst.", "In 54 random cases with no spin in the narrower cells, VASP's r²SCAN+rVV10 gave the changes in a copy's mean energy with coverage within 0.011 eV of this program's on average (2.4% of their mean size), and 0.05 eV at worst."], "search": "At each count the learned potential PET-MAD began 48 to 96 relaxations, of ordered and random arrangements and of changes to the lowest. Another learned potential also ranked the lowest, with short anneals. DFT relaxed up to 5 of each count, and a lower one may exist.", "reaction": "C2H4(g) → C2H4*", "how_to_read": "A further copy's energy is the mean for those added since the row before. Structures have z from the clean slab's highest atom, and leave out H. Distances between copies leave out H.", "clean_face_in_rev-vdW-DF2": {"sides_Å": [[13.22, 0.0], [-5.57, 11.98]], "repeats_of_its_smallest_cell": 4, "work_function_eV": 4.84, "highest_atoms_Å": "Si 11.71 0.80 -1.38; Si 7.02 3.80 -1.38; Si -2.37 9.79 -1.38; Si 2.32 6.80 -1.38; Si 4.75 9.46 -1.38; Si 5.62 0.48 -1.38; Si 9.45 6.47 -1.38; Si 0.93 3.47 -1.38; Rh 2.45 9.17 -0.78; Rh 3.32 0.18 -0.78; Rh 7.15 6.17 -0.78; Rh -1.38 3.18 -0.78; Rh 7.72 1.59 -0.78; Rh 3.02 4.59 -0.78; Rh 6.85 10.58 -0.78; Rh -1.67 7.58 -0.78; Rh 4.15 11.64 -0.54; Rh 5.02 2.65 -0.54; Rh 8.85 8.64 -0.54; Rh 0.33 5.65 -0.54; Rh 4.55 7.17 -0.54; Rh -0.15 10.17 -0.54; Rh 9.24 4.18 -0.54; Rh 0.72 1.18 -0.54; Si 9.94 1.96 0.00; Si 5.25 4.96 0.00; Si -4.14 10.95 0.00; Si 0.55 7.96 0.00; Si 1.85 11.34 0.00; Si 2.72 2.35 0.00; Si 6.54 8.35 0.00; Si -1.97 5.35 0.00"}, "layers": [{"copies": 1, "per_nm²": 0.6, "each_further_copy_eV": {"rev-vdW-DF2": -1.03, "r²SCAN+rVV10": -1.18, "optB88-vdW": -1.08, "RPBE": -0.53, "range": "0.65 eV, 68% of their mean size (0.15 eV without RPBE)", "signs": "agree"}, "in_rev-vdW-DF2": {"copies_by_their_bonds": {"C to 1 Si (×2)": 1}, "bonds_to_the_slab_Å": {"C–Si": "1.94 to 1.95"}, "mean_bader_charge_e": -1.17, "work_function_eV": 4.72, "largest_move_of_a_slab_atom_Å": 0.4, "structure_Å": "C 9.33 1.05 2.04; C 8.03 0.17 2.05"}}, {"copies": 3, "per_nm²": 1.9, "each_further_copy_eV": {"rev-vdW-DF2": -1.0, "r²SCAN+rVV10": -1.13, "optB88-vdW": -1.02, "RPBE": -0.39, "range": "0.74 eV, 84% of their mean size (0.13 eV without RPBE)", "signs": "agree"}, "mean_of_all_copies_eV": {"rev-vdW-DF2": -1.01, "r²SCAN+rVV10": -1.15, "optB88-vdW": -1.04, "RPBE": -0.44}, "in_rev-vdW-DF2": {"copies_by_their_bonds": {"C to 1 Si (×2)": 2, "C to 1 Rh; C to 1 Si": 1}, "bonds_to_the_slab_Å": {"C–Rh": "2.18", "C–Si": "1.90 to 1.95"}, "to_the_nearest_other_copy_Å": "3.84 to 4.61", "mean_bader_charge_e": -1.01, "work_function_eV": 4.49, "largest_move_of_a_slab_atom_Å": 0.43, "structure_Å": "C 1.99 2.26 1.97; C 0.60 1.85 1.54; C 8.45 10.03 2.02; C 7.13 9.18 2.02; C 9.32 1.00 2.03; C 8.01 0.14 2.03"}}, {"copies": 4, "per_nm²": 2.5, "each_further_copy_eV": {"rev-vdW-DF2": -0.78, "r²SCAN+rVV10": -0.93, "optB88-vdW": -0.66, "RPBE": 0.15, "range": "1.08 eV, 171% of their mean size (0.27 eV without RPBE)", "signs": "differ, but only by RPBE's"}, "mean_of_all_copies_eV": {"rev-vdW-DF2": -0.95, "r²SCAN+rVV10": -1.09, "optB88-vdW": -0.94, "RPBE": -0.29}, "in_rev-vdW-DF2": {"copies_by_their_bonds": {"C to 1 Rh; C to 1 Si": 3, "C to 1 Si (×2)": 1}, "bonds_to_the_slab_Å": {"C–Rh": "2.18 to 2.20", "C–Si": "1.90 to 1.95"}, "to_the_nearest_other_copy_Å": "3.72 to 3.87", "mean_bader_charge_e": -0.81, "work_function_eV": 4.38, "largest_move_of_a_slab_atom_Å": 0.45, "structure_Å": "C 1.07 11.22 1.94; C -0.31 10.79 1.51; C 2.02 2.22 1.96; C 0.63 1.80 1.55; C 8.43 9.96 2.03; C 7.10 9.12 2.04; C 1.03 5.83 1.52; C 0.68 7.24 1.94"}}, {"copies": 6, "per_nm²": 3.8, "each_further_copy_eV": {"rev-vdW-DF2": -0.95, "r²SCAN+rVV10": -1.08, "optB88-vdW": -0.89, "RPBE": -0.02, "range": "1.06 eV, 144% of their mean size (0.19 eV without RPBE)", "signs": "too near zero to tell"}, "mean_of_all_copies_eV": {"rev-vdW-DF2": -0.95, "r²SCAN+rVV10": -1.09, "optB88-vdW": -0.93, "RPBE": -0.2}, "in_rev-vdW-DF2": {"copies_by_their_bonds": {"C to 1 Rh; C to 1 Si": 6}, "bonds_to_the_slab_Å": {"C–Rh": "2.19 to 2.20", "C–Si": "1.90 to 1.91"}, "to_the_nearest_other_copy_Å": "3.69 to 3.72", "mean_bader_charge_e": -0.71, "work_function_eV": 4.25, "largest_move_of_a_slab_atom_Å": 0.23, "structure_Å": "C 1.94 2.19 1.94; C 0.55 1.77 1.51; C 5.82 8.17 1.94; C 4.41 7.85 1.52; C 10.51 5.18 1.94; C 9.12 4.77 1.52; C -4.00 10.19 1.94; C -3.75 8.76 1.51; C 10.12 1.21 1.95; C 10.41 -0.21 1.51; C 0.70 7.21 1.93; C 0.92 5.77 1.51"}}, {"copies": 7, "per_nm²": 4.4, "each_further_copy_eV": {"rev-vdW-DF2": -1.54, "r²SCAN+rVV10": -1.94, "optB88-vdW": -1.53, "RPBE": -0.58, "range": "1.36 eV, 97% of their mean size (0.41 eV without RPBE)", "signs": "agree"}, "mean_of_all_copies_eV": {"rev-vdW-DF2": -1.04, "r²SCAN+rVV10": -1.21, "optB88-vdW": -1.01, "RPBE": -0.25}, "in_rev-vdW-DF2": {"copies_by_their_bonds": {"C to 1 Rh; C to 1 Si": 7}, "bonds_to_the_slab_Å": {"C–Rh": "2.21", "C–Si": "1.90"}, "to_the_nearest_other_copy_Å": "3.68 to 3.73", "mean_bader_charge_e": -0.77, "work_function_eV": 4.19, "largest_move_of_a_slab_atom_Å": 0.21, "structure_Å": "C -3.45 11.06 1.90; C -2.06 11.48 1.39; C 10.66 2.08 1.90; C 12.05 2.49 1.39; C 1.23 8.09 1.90; C 2.62 8.51 1.41; C 2.50 3.05 1.90; C 2.23 4.47 1.38; C 6.34 9.05 1.90; C 6.14 10.48 1.38; C -2.16 6.04 1.90; C -2.38 7.47 1.38; C 7.24 0.04 1.91; C 7.04 1.47 1.40"}}, {"copies": 8, "per_nm²": 5.1, "each_further_copy_eV": {"rev-vdW-DF2": -1.19, "r²SCAN+rVV10": -1.36, "optB88-vdW": -1.19, "RPBE": -0.3, "range": "1.06 eV, 105% of their mean size (0.17 eV without RPBE)", "signs": "agree"}, "mean_of_all_copies_eV": {"rev-vdW-DF2": -1.06, "r²SCAN+rVV10": -1.23, "optB88-vdW": -1.03, "RPBE": -0.26}, "in_rev-vdW-DF2": {"copies_by_their_bonds": {"C to 1 Rh; C to 1 Si": 8}, "bonds_to_the_slab_Å": {"C–Rh": "2.21", "C–Si": "1.90"}, "to_the_nearest_other_copy_Å": "3.71", "mean_bader_charge_e": -0.77, "work_function_eV": 4.14, "largest_move_of_a_slab_atom_Å": 0.19, "structure_Å": "C 5.95 5.08 1.90; C 7.34 5.49 1.39; C -3.44 11.07 1.90; C -2.05 11.48 1.39; C 10.64 2.08 1.90; C 12.03 2.50 1.39; C 1.25 8.07 1.90; C 2.64 8.49 1.39; C 2.54 3.04 1.90; C 2.32 4.48 1.39; C 6.36 9.03 1.90; C 6.15 10.47 1.39; C -2.16 6.04 1.90; C -2.37 7.47 1.39; C 7.23 0.04 1.90; C 7.02 1.48 1.39"}}, {"copies": 9, "per_nm²": 5.7, "each_further_copy_eV": {"rev-vdW-DF2": 1.19, "r²SCAN+rVV10": 1.21, "optB88-vdW": 1.19, "RPBE": 2.47, "range": "1.28 eV, 84% of their mean size (0.02 eV without RPBE)", "signs": "agree"}, "mean_of_all_copies_eV": {"rev-vdW-DF2": -0.81, "r²SCAN+rVV10": -0.96, "optB88-vdW": -0.79, "RPBE": 0.04}, "in_rev-vdW-DF2": {"copies_by_their_bonds": {"C to 1 Rh; C to 1 Si": 6, "C to 1 Rh (×2)": 2, "C to 1 Si (×2)": 1}, "bonds_to_the_slab_Å": {"C–Rh": "2.19 to 2.30", "C–Si": "1.88 to 1.97"}, "to_the_nearest_other_copy_Å": "3.02 to 3.59", "mean_bader_charge_e": -0.67, "work_function_eV": 4.01, "largest_move_of_a_slab_atom_Å": 0.45, "structure_Å": "C -3.45 11.05 1.84; C -2.07 11.50 1.35; C 2.43 2.77 1.92; C 2.06 4.17 1.43; C 6.92 9.12 1.91; C 6.41 10.48 1.42; C 6.18 5.05 1.95; C 7.52 5.53 1.38; C 10.80 2.03 1.91; C 12.16 2.47 1.37; C 1.43 10.32 2.06; C 0.79 8.88 2.04; C 7.62 1.86 1.81; C 6.29 1.63 1.43; C -2.13 6.06 1.90; C -2.43 7.46 1.36; C 4.07 8.07 1.69; C 3.43 6.85 1.65"}}, {"copies": 10, "per_nm²": 6.3, "each_further_copy_eV": {"rev-vdW-DF2": 0.5, "r²SCAN+rVV10": 0.6, "optB88-vdW": 0.49, "RPBE": 1.76, "range": "1.27 eV, 152% of their mean size (0.11 eV without RPBE)", "signs": "agree"}, "mean_of_all_copies_eV": {"rev-vdW-DF2": -0.68, "r²SCAN+rVV10": -0.8, "optB88-vdW": -0.66, "RPBE": 0.22}, "in_rev-vdW-DF2": {"copies_by_their_bonds": {"C to 1 Rh; C to 1 Si": 4, "C to 1 Rh (×2)": 3, "C to 1 Si (×2)": 2, "C to 1 Rh; C to 2 Rh": 1}, "bonds_to_the_slab_Å": {"C–Rh": "2.19 to 2.47", "C–Si": "1.89 to 1.97"}, "to_the_nearest_other_copy_Å": "3.13 to 3.22", "mean_bader_charge_e": -0.6, "work_function_eV": 4.01, "largest_move_of_a_slab_atom_Å": 0.49, "structure_Å": "C -1.68 11.74 1.50; C -1.10 10.40 1.43; C 0.41 1.04 2.10; C 0.10 2.33 1.69; C 4.14 7.05 2.13; C 3.91 8.37 1.74; C 7.19 0.00 1.90; C 7.03 1.41 1.33; C 3.34 3.07 2.08; C 4.64 3.93 2.08; C 10.17 1.27 1.90; C 10.36 -0.16 1.43; C -2.23 5.83 1.91; C -2.39 7.25 1.38; C 8.57 9.94 2.04; C 7.19 9.20 2.10; C 7.59 6.02 1.79; C 7.87 4.71 1.35; C 0.77 7.22 1.92; C 0.96 5.80 1.45"}}, {"copies": 11, "per_nm²": 6.9, "mean_of_all_copies_eV": {"rev-vdW-DF2": -0.25, "r²SCAN+rVV10": -0.39, "optB88-vdW": -0.21, "RPBE": 0.68}, "in_rev-vdW-DF2": {"copies_by_their_bonds": {"C to 1 Rh and 1 Si; C to 1 Si": 4, "C to 1 Rh; C to 1 Si": 4, "C to 1 Rh (×2)": 2, "C to 1 Si (×2)": 1}, "bonds_to_the_slab_Å": {"C–Rh": "2.13 to 2.35", "C–Si": "1.87 to 2.36"}, "to_the_nearest_other_copy_Å": "2.74 to 3.09", "mean_bader_charge_e": -0.64, "work_function_eV": 3.96, "largest_move_of_a_slab_atom_Å": 1.32, "structure_Å": "C 2.54 4.90 1.43; C 1.09 4.91 1.36; C -3.94 10.64 1.99; C -2.60 11.06 1.50; C 5.29 1.53 1.66; C 5.53 2.87 1.85; C 9.46 1.33 1.94; C 9.97 0.01 1.49; C 7.24 5.66 1.32; C 5.81 5.59 1.84; C -2.00 6.40 1.82; C -2.56 7.59 1.10; C 1.79 1.97 2.00; C 0.41 1.55 1.50; C 1.53 7.88 1.82; C 2.85 8.31 1.18; C 6.69 8.61 1.87; C 6.33 10.00 1.45; C 7.09 -1.00 1.99; C 5.73 -1.46 1.59; C 11.22 3.79 2.86; C 9.82 4.14 2.81"}}, {"copies": 12, "per_nm²": 7.6, "mean_of_all_copies_eV": {"rev-vdW-DF2": 0.23, "r²SCAN+rVV10": 0.1, "optB88-vdW": 0.31, "RPBE": 1.25}, "in_rev-vdW-DF2": {"copies_by_their_bonds": {"C to 1 Rh; C to 1 Si": 8, "C to 1 Rh (×2)": 4}, "bonds_to_the_slab_Å": {"C–Rh": "2.12 to 2.27", "C–Si": "1.89 to 1.95"}, "to_the_nearest_other_copy_Å": "2.79 to 2.80", "mean_bader_charge_e": -0.57, "work_function_eV": 4.0, "largest_move_of_a_slab_atom_Å": 0.29, "structure_Å": "C 5.37 4.07 2.00; C 4.81 2.72 1.68; C 6.76 0.24 1.66; C 7.40 1.53 1.25; C -4.02 10.06 2.00; C -4.58 8.71 1.68; C 10.06 1.08 2.01; C 9.51 -0.27 1.68; C 5.90 9.23 1.66; C 6.53 10.52 1.25; C -0.93 2.76 1.42; C -0.13 1.53 1.42; C 2.89 8.75 1.42; C 3.70 7.52 1.42; C 0.68 7.07 2.00; C 0.12 5.72 1.68; C 2.07 3.24 1.66; C 2.70 4.53 1.25; C -1.81 11.74 1.42; C -1.00 10.51 1.42; C 7.59 5.74 1.42; C 8.39 4.52 1.42; C -1.99 7.52 1.25; C -2.62 6.23 1.66"}}], "denser_layers": "The search stopped once further copies bound over 3.5 eV more weakly than a lone one on PET-MAD. Beyond 8 in the cell further copies are unbound against C2H4(g) in every method, so those rows are forced packings. A real layer may saturate well before that, or take up more by rebuilding the face further.", "unevenness": "In rev-vdW-DF2 these counts lie above patches of a thinner and a denser layer: 3 (0.13 eV a cell), 4 (0.40 eV a cell), 6 (0.62 eV a cell), 9 (0.34 eV a cell). Either the copies gather into islands, or the denser layer rebuilds the face, or the cell or the search missed a lower arrangement.", "lower_structures": ["In rev-vdW-DF2, with 11 in the cell, a start in which a copy rose out of contact with the slab ended 3.41 eV a cell lower, so that layer is at best metastable."], "whether_the_methods_agree_on_further_copies": {"margin_eV": 0.05, "on_each_member's_sign": {"agree": 6, "disagree": 1, "too_close_to_tell": 1}, "on_each_pair's_order": {"agree": 24, "disagree": 2, "too_close_to_tell": 2}}, "doubts": ["Some of these results are doubtful; see the notes after them."], "notes_on_the_results": {"doubts": ["With 11 in the cell, atoms of the slab move by up to 1.3 Å, which the listed structures don't show. So those energies include a lifting of atoms or a rebuilding of the face, which wasn't searched for itself. They can lie several eV a cell above the lowest, so no further copy's energy is listed between such a row and the next."]}, "run_times": ["a search for a fragment's layers with the learned potential PET-MAD (168 atoms): 3,571 s on 16 vCPUs (AMD EPYC).", "anneals by molecular dynamics, and relaxations with a learned potential, and not DFT, 10 runs (102 to 168 atoms): 98 to 142 s each on one shared H100.", "relaxations with a learned potential, and not DFT, 10 runs (102 to 168 atoms): 1 to 4 s each on one shared H100.", "rev-vdW-DF2 relaxation of a slab in our DFT code, 39 runs (96 to 168 atoms): 34 to 939 s each on 16 vCPUs (AMD EPYC).", "rev-vdW-DF2 single point on a slab in our DFT code, with a search for lower electronic states, 12 runs (96 to 168 atoms): 20 to 514 s each on 16 vCPUs (AMD EPYC).", "r²SCAN+rVV10 single point on a slab in our DFT code, with a search for lower electronic states, 11 runs (96 to 168 atoms): 98 to 283 s each on 16 vCPUs (AMD EPYC, Intel Xeon).", "optB88-vdW single point on a slab in our DFT code, with a search for lower electronic states, 11 runs (96 to 168 atoms): 34 to 81 s each on 16 vCPUs (AMD EPYC, Intel Xeon).", "RPBE single point on a slab in our DFT code, with a search for lower electronic states, 11 runs (96 to 168 atoms): 19 to 52 s each on 16 vCPUs (AMD EPYC)."]}